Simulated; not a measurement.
{"formula": "C2H9NO6P2", "space_group": "P-1", "property": "spin–orbit splittings at the band edges", "method": {"name": "r²SCAN with spin–orbit coupling", "program": "dft", "known_error": "In our tests on 11 semiconductors with no atom heavier than tellurium, r²SCAN's split-off energies were typically 5% under the measured ones (in Carrier and Wei, arXiv:cond-mat/0403409), while its gaps are usually too narrow, and its spin splittings have had only one test against measurement (Sakano et al., arXiv:1205.3005)."}, "notes": ["The bands, and so the gap, were made self-consistent with spin–orbit coupling, with no atom moved.", "The crystal has an inversion, which with time reversal keeps every level twofold, so no band's spins are split.", "Coordinates of k are in the reciprocal axes of the conventional cell.", "The remaining notes are on the crystal's structure and ground state.", "The gap in r²SCAN+rVV10 is typically 20 to 30% too narrow, by our tests."], "values": {"r²SCAN_gap_without_the_coupling_eV": 6.45, "r²SCAN_gap_with_the_coupling_eV": 6.45, "valence_top_at": "zone-boundary point k = (0, 0.5, 0.5)", "conduction_bottom_at": "Γ", "valence_spin_splitting_meV": 0, "valence_spin_splitting_coefficient_α_eV_Å": 0, "conduction_spin_splitting_meV": 0, "conduction_spin_splitting_coefficient_α_eV_Å": 0}, "structure": {"cell": {"a": 5.51, "b": 5.865, "c": 11.196, "alpha": 83.16, "beta": 82.23, "gamma": 76.93}, "sites": [["C", "2i", 0.1104, 0.8265, 0.6396], ["C", "2i", 0.2004, 0.6448, 0.7425], ["H", "1a", 0, 0, 0], ["H", "1e", 0.5, 0.5, 0], ["H", "2i", 0.0352, 0.3953, 0.8621], ["H", "2i", 0.0524, 0.0443, 0.3267], ["H", "2i", 0.0585, 0.7421, 0.5678], ["H", "2i", 0.0633, 0.5517, 0.2752], ["H", "2i", 0.1695, 0.3561, 0.1774], ["H", "2i", 0.2585, 0.9181, 0.6023], ["H", "2i", 0.338, 0.3536, 0.5138], ["H", "2i", 0.4543, 0.9288, 0.1956], ["P", "2i", 0.2852, 0.7785, 0.8684], ["P", "2i", 0.4631, 0.4199, 0.6812], ["O", "2i", 0.075, 0.9924, 0.8942], ["O", "2i", 0.2933, 0.5894, 0.9749], ["O", "2i", 0.3391, 0.2846, 0.6029], ["O", "2i", 0.3368, 0.4668, 0.3889], ["O", "2i", 0.4427, 0.7457, 0.2108], ["O", "2i", 0.4624, 0.1579, 0.1742], ["N", "2i", 0.0091, 0.4772, 0.2073]], "relaxed_in": "r²SCAN+rVV10", "starting_structure": "a measured one from the Crystallography Open Database"}, "ground_state": {"method": "r²SCAN+rVV10", "program": "dft", "energy_above_hull_meV_per_atom": 76, "magnetic_order": "none"}, "notes_on_the_results": {"notes": ["Without the coupling, neither edge is a threefold level that lies clear of the other bands, so no split-off energy is given."]}, "run_times": {"this_property": ["r²SCAN single point, 2 runs (40 atoms): 8 s (32 k-points) and 16 s (140 k-points) on 16 vCPUs (AMD EPYC).", "r²SCAN single point with band energies, 2 runs (40 atoms, 32 k-points): 12 s (bands at 29 k-points) and 22 s (bands at 134 k-points) on 16 vCPUs (AMD EPYC).", "r²SCAN+SOC single point with band energies (40 atoms, 32 k-points, with a search for the band edges over many further k-points): 24 s on 16 vCPUs (AMD EPYC).", "Together these used 22 vCPU-minutes."]}}